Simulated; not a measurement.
{"formula": "Sr2Au4SnSi3", "space_group": "P-4m2", "property": "relaxed structure and formation energy", "method": {"name": "r²SCAN", "program": "our DFT code", "known_error": "On alloys and other crystals with few anions or none in our tests, it missed measured formation enthalpies by 0.05 eV per atom and volumes by 1.5% on average. Its competing phases and elements may have used any of our builds. Put on one zero, their energies agreed within 0.13 meV per atom in nine of ten, but about one magnetic run in fifty ended in another state."}, "notes": ["A learned potential took the relaxation's first steps, and DFT finished it. No distortion of lower symmetry was looked for, except any that an order of spins or orbitals brings, so the crystal may be unstable against one.", "The values with spin–orbit coupling rest on a further run, with no atom moved. All the others leave it out. In our tests on six compounds, our DFT code and VASP differed by 0.01 eV per atom on average in the coupling's effect on the formation energy.", "The hull is built from a list of measured and predicted phases of these elements, in the same method. Most of those were relaxed by a learned potential and then loosely by DFT, which in a few left the potential's cell as it was.", "In our tests the cohesive energies of 22 transition metals missed by 0.4 eV per atom on average, and a compound carries its elements' errors in proportion.", "The states at the Fermi level are averaged over about 0.1 eV.", "A label such as Au1 counts that element's sites, in the structure's order.", "The formation energy is relative to fcc Sr (ferromagnetic in r²SCAN, unlike the real metal; the moments lower that metal by about 8 meV per Sr atom), fcc Au, grey Sn and diamond Si.", "Our list of phases has no other structure of this formula, so none was compared.", "r²SCAN puts grey tin, the reference for Sn, about 0.1 eV per atom too far below white tin, the metal (against the real difference in Mehl et al., arXiv:2010.07168). So a metal's formation energy can be about 0.1 eV too high for each Sn atom, as our fit to measured intermetallics also finds, with a wide scatter. That changes its energy above the hull only where elemental Sn is a competing phase."], "values": {"formation_energy_eV_per_atom": -0.503, "energy_above_hull_meV_per_atom": 44, "cohesive_energy_eV_per_atom": 3.96, "band_gap_eV": 0.0, "states_at_fermi_level_per_eV_per_atom": 0.34, "unenhanced_sommerfeld_coefficient_mJ_per_K2_per_mol_of_atoms": 0.8, "density_g_per_cm3": 9.13, "volume_Å3_per_atom": 21.21, "magnetic_order": "none", "formation_energy_with_spin_orbit_eV_per_atom": -0.526, "band_gap_with_spin_orbit_eV": 0.0, "states_at_fermi_level_with_spin_orbit_per_eV_per_atom": 0.35, "dimensions_of_bonding": 3, "is_polar": false, "nearest_neighbours_Å": {"Au–Si": 2.44, "Au–Sn": 2.75, "Sr–Au": 3.36}, "neighbours": {"Sr": "8 Au (4 at 3.36 and 4 at 3.40 Å), 6 Si (4 at 3.37 and 2 at 3.59 Å) and 2 Sn at 3.59 Å [1 more Si at 3.90 Å]", "Au1 and Au2": "4 Si at 2.58 Å, 4 Au at 3.13 Å and 4 Sr at 3.40 Å", "Au3": "3 Si (1 at 2.44 and 2 at 2.75 Å), 2 Sn at 2.75 Å and 4 Sr at 3.36 Å", "Sn": "4 Au at 2.75 Å, 4 Si at 3.13 Å and 4 Sr at 3.59 Å [distorted cuboctahedron]", "Si1": "4 Au at 2.75 Å, 4 Sn at 3.13 Å and 4 Sr at 3.59 Å [distorted cuboctahedron]", "Si2": "5 Au (1 at 2.44 and 4 at 2.58 Å) and 4 Sr at 3.37 Å [1 more Sr at 3.90 Å]"}, "lowest_mixture_of_other_formulas": [{"formula": "SrAu3Si", "space_group": "P4/nmm", "share_of_atoms": 0.5, "formation_energy_eV_per_atom": -0.606, "structure_is_by_analogy": true}, {"formula": "SrAuSn", "space_group": "Pnma", "share_of_atoms": 0.3, "formation_energy_eV_per_atom": -0.815, "structure_is_from": "the Materials Project"}, {"formula": "Si", "share_of_atoms": 0.2}], "energy_above_that_mixture_meV_per_atom": 44}, "structure": {"cell": {"a": 4.433, "c": 10.795}, "sites": [["Sr", "2g", 0, 0.5, 0.2385], ["Au", "1a", 0, 0, 0], ["Au", "1b", 0.5, 0.5, 0], ["Au", "2g", 0, 0.5, 0.6504], ["Sn", "1c", 0.5, 0.5, 0.5], ["Si", "1d", 0, 0, 0.5], ["Si", "2g", 0, 0.5, 0.8769]], "relaxed_in": "r²SCAN", "before_relaxation": {"source": "a calculated one from the Alexandria database", "space_group": "P-4m2", "cell": {"a": 4.462, "c": 10.923}, "sites": [["Sr", "2g", 0, 0.5, 0.2386], ["Au", "1a", 0, 0, 0], ["Au", "1b", 0.5, 0.5, 0], ["Au", "2g", 0, 0.5, 0.6521], ["Sn", "1c", 0.5, 0.5, 0.5], ["Si", "1d", 0, 0, 0.5], ["Si", "2g", 0, 0.5, 0.8777]]}}, "notes_on_the_results": {"notes": ["No lower state came from starting with parallel spins."]}, "run_times": {"relaxation_and_ground_state": ["The learned potential PET-MAD, first guess at the structure, which DFT may not use (10 atoms): 11 s on 4 vCPUs (AMD EPYC).", "Our DFT code, r²SCAN single point, 5 runs (10 atoms): from 10 s (144 k-points, light settings) to 20 s (384 k-points) on 4 vCPUs (AMD EPYC), summing to 73 s.", "Our DFT code, r²SCAN relaxation (10 atoms, 196 k-points, 4 steps): 9 s on 16 vCPUs (AMD EPYC).", "Our DFT code, r²SCAN single point with band energies (10 atoms, 200 k-points, bands at 121 k-points): 14 s on 16 vCPUs (AMD EPYC).", "Our DFT code, r²SCAN single point with density of states (10 atoms, 147 k-points, 1,176-point k-mesh for the density of states): 7 s on 16 vCPUs (AMD EPYC).", "Our DFT code, r²SCAN+SOC single point with density of states (10 atoms, 147 k-points, 1,176-point k-mesh for the density of states): 40 s on 16 vCPUs (AMD EPYC).", "Together these used 24 vCPU-minutes."]}}